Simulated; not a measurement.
{"material": "amorphous Hf₇₃Lu₂₇ oxide", "nominal_atomic_percent": {"Hf": 25.48, "Lu": 9.42, "O": 65.1}, "how_its_cells_were_made": "The learned potential PET-MAD-S 1.6 cooled 6 melts of about 102 atoms (starting temperature 4200 to 4500 K) at 93 to 99 K/ps, with its pressure corrected to DFT's, to 45% of their starting temperature, and then to 300 K in a few ps. VASP, in r²SCAN+rVV10 without spin, then relaxed each glass's atoms and volume at 0 K. Springs kept the hot anions from pairing. So fast a quench leaves more disorder than a real glass has, and the composition may really crystallise or unmix.", "cell": "Number 3 of 6. One cell's values scatter about the glass's.", "atoms_in_the_cell": {"Hf": 26, "Lu": 10, "O": 67}, "structure": {"method": "A learned potential's quench, last relaxed in r²SCAN+rVV10 by our DFT code.", "cubic_cell_side_angstrom": 10.877, "positions_angstrom": {"Hf": [[1.41, 7.94, 1.19], [4.06, 9.46, 0.46], [5.69, 4.26, 2.73], [5.3, 10.0, 6.48], [9.45, 4.38, 3.94], [4.0, 2.44, 5.03], [7.23, 5.82, 5.4], [10.63, 4.79, 1.06], [1.99, 3.2, 9.56], [0.1, 9.85, 3.96], [6.7, 7.36, 8.07], [1.49, 10.01, 6.79], [8.52, 9.51, 6.33], [5.87, 1.11, 1.57], [6.93, 2.49, 7.48], [3.69, 10.16, 3.62], [9.76, 7.17, 9.04], [0.33, 10.14, 9.93], [4.52, 4.49, 8.05], [4.55, 6.05, 0.07], [7.52, 9.49, 3.04], [9.3, 1.4, 1.69], [0.71, 2.16, 4.61], [2.37, 4.73, 3.03], [10.11, 1.42, 7.86], [4.0, 6.8, 5.73]], "Lu": [[7.52, 3.55, 10.63], [7.54, 1.52, 4.63], [9.66, 4.47, 7.36], [5.08, 7.54, 2.83], [3.05, 7.75, 8.52], [3.99, 0.75, 8.86], [1.8, 1.36, 1.4], [8.06, 6.99, 1.04], [7.57, 10.12, 10.03], [0.64, 6.81, 5.84]], "O": [[0.07, 0.63, 5.99], [0.12, 6.15, 7.81], [9.03, 10.05, 4.3], [9.4, 0.09, 9.21], [9.42, 5.85, 5.33], [5.46, 6.13, 4.34], [10.73, 0.75, 0.45], [0.99, 0.46, 8.4], [0.42, 4.04, 3.17], [5.77, 0.83, 7.65], [7.52, 7.75, 6.03], [9.24, 2.32, 3.68], [1.88, 9.89, 0.43], [9.48, 5.62, 10.51], [2.28, 6.07, 4.5], [0.25, 8.4, 2.73], [7.42, 4.61, 3.65], [5.22, 3.19, 6.43], [3.78, 0.43, 1.87], [2.97, 7.4, 10.72], [6.12, 3.55, 9.0], [4.85, 8.09, 7.17], [4.08, 4.14, 4.0], [1.38, 5.96, 1.59], [5.78, 2.31, 3.52], [10.56, 3.52, 5.64], [5.69, 3.02, 1.06], [1.96, 10.28, 4.61], [8.62, 2.86, 8.61], [5.52, 0.0, 10.75], [5.79, 5.76, 6.79], [3.14, 8.58, 2.28], [9.46, 5.76, 2.35], [1.23, 8.87, 8.52], [7.77, 7.84, 9.84], [7.25, 7.54, 3.0], [0.21, 0.77, 2.97], [4.55, 0.5, 4.93], [8.26, 6.03, 7.99], [9.43, 8.73, 7.92], [6.54, 5.39, 0.88], [5.24, 6.36, 9.12], [3.17, 5.75, 7.24], [4.47, 8.62, 4.69], [7.67, 1.36, 0.3], [0.29, 3.12, 8.46], [7.81, 3.75, 6.07], [3.41, 2.79, 8.21], [1.24, 3.42, 0.61], [2.24, 2.36, 5.81], [2.7, 1.54, 10.36], [6.92, 9.47, 7.84], [2.38, 2.48, 3.24], [3.94, 9.49, 9.39], [3.37, 4.72, 9.89], [5.58, 9.81, 2.55], [4.09, 5.55, 2.01], [9.25, 3.28, 1.15], [10.71, 8.19, 10.67], [3.37, 10.55, 7.08], [7.57, 0.67, 2.66], [8.23, 9.38, 1.18], [10.74, 8.83, 5.73], [5.36, 7.87, 0.69], [6.82, 10.25, 5.15], [2.33, 8.04, 6.36], [8.36, 0.97, 6.68]]}}, "density": {"method": "The volume that VASP's r²SCAN+rVV10 gave after the learned potential's quench.", "known_error": "It was 4% from the measured density (root mean square) in 45 oxide glasses and dense films.", "g_per_cm3": 9.63}, "thermal_conductivity": {"method": "Calculated by the harmonic theory of Allen and Feldman, in r²SCAN+rVV10 without spin, by our plane-wave PAW DFT code. That relaxed the cell's atoms again at its volume, to 0.003 eV/Å, and found its force constants by perturbation theory, at 500 eV and Γ. They were interpolated to 4×4×4 wavevectors, with the long-ranged forces of the Born charges. A mode's diffusivity sums its couplings to the others by the heat flux, and we gave that sum's delta function a Gaussian's standard deviation of 1.1 meV, which is four spacings of the lower half of the modes. The modes have Bose–Einstein statistics, and the structure is frozen at every temperature. Anharmonicity, the long free paths of sound waves, any electrons' heat and a film's interfaces are left out.", "known_error": "It usually reads low, and it failed its check on films. For about 55 bulk oxide glasses at room temperature, it gave a median 0.8 of the measured value, and 0.65 to 1.1 for eight in ten. About a quarter of those were measured as diffusivities, which we multiplied by our own heat capacities. For 19 oxide and nitride films the median was 0.8 too, but that range was 0.5 to 1.6, and it predicted the changes between one laboratory's films no better than assuming none. In–Zn and In–Ga–Zn oxides read 0.45 to 0.75, and no oxide of Hf or Zr could be checked. Other temperatures are nearly unchecked, and the cold values can be much lower still, as Si₃N₄'s was at 100 K.", "at_300_k_w_per_m_k": 0.852, "along_x_y_and_z_at_300_k_w_per_m_k": [0.859, 0.819, 0.878], "by_temperature_w_per_m_k": {"100 K": 0.433, "150 K": 0.589, "200 K": 0.706, "250 K": 0.791, "300 K": 0.852, "400 K": 0.927, "500 K": 0.969, "600 K": 0.994}}, "dielectric_response": {"method": "Perturbation theory in r²SCAN+rVV10 by our DFT code, on a shifted 2×2×2 mesh, with the ions' part from the harmonic modes at Γ. One soft mode can dominate that part in a cell.", "known_error": "These weren't themselves checked against measurements. In 356 oxide cells both constants were a median 2% above those of a method in VASP, whose static constant erred by about 25% against measured oxides. That one was 1.6 to 1.8 times too high for five of nine films with much La or Zr, and only 0.4 to 0.6 of the four highest measured constants, those of Nb₂O₅, SrTa₂O₆, LaLuO₃ and a bismuth borate.", "electronic_dielectric_constant": 4.32, "static_dielectric_constant": 19.0, "mean_born_charges_e": {"Hf": 4.91, "Lu": 3.77, "O": -2.47}}, "run_times": ["r²SCAN+rVV10 relaxation, perturbation theory with a field and Allen–Feldman sums in our DFT code (103 atoms): 985 s on 16 vCPUs (AMD EPYC)."]}